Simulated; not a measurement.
{"formula": "Al2AsP", "space_group": "P-4m2", "property": "point defect", "of": {"defect": "P on As's site"}, "method": {"name": "HSE06 supercell at one k-point, with the atoms held where r²SCAN left them after a search in PBEsol, and corrected for its size", "program": "VASP 6.6.1, with our DFT code for the band gap and the permittivities, and pydefect 0.10.1 for the correction"}, "notes": ["Charges from +2 to −2 were calculated, in a supercell of 48 atoms whose images lie 10.4 Å apart. There, at one mean-value k-point, away from Γ, VASP relaxed 14 defect structures with PBEsol, and then, with r²SCAN, the best at each charge that the defect held. A relaxation stops, often at its first step in the second functional, once it is predicted to gain under 4 meV more in the first or 8 meV in the second, and that gain is counted. One that runs out of steps may have up to 50 meV left. The size correction (after Kumagai and Oba) uses a static permittivity of 9.8 to 9.9 by axis.", "VASP then ran HSE06 on one of the defect's structures and on the perfect cell, with the atoms held. Those are the states that were stable in r²SCAN or might become so, and the hybrid hasn't tested any other charge. The valence-band top is the perfect cell's highest level, moved by r²SCAN's step from its k-point to the true top, and the gap of 1.9 eV is HSE06's by our DFT code.", "An electron that might trap itself beside it wasn't sought. Only the nearest neighbours are listed, so longer bonds may be left out.", "The remaining notes are on the crystal's structure and ground state.", "The gap in r²SCAN is typically 20 to 30% too narrow, by our tests."], "caution": "Some of these results are doubtful; see the notes after them.", "values": {"host_band_gap_eV": 1.92, "stable_charges": [0], "transition_levels": []}, "structure": {"cell": {"a": 3.943, "c": 5.578}, "sites": [["Al", "2g", 0, 0.5, 0.2581], ["As", "1a", 0, 0, 0], ["P", "1c", 0.5, 0.5, 0.5]], "relaxed_in": "r²SCAN", "starting_structure": "a calculated one, made by putting other elements into a structure from the Materials Project or the Crystallography Open Database and relaxing it with the learned potential PET-OMat"}, "ground_state": {"method": "r²SCAN", "program": "our DFT code", "energy_above_hull_meV_per_atom": 7, "magnetic_order": "none"}, "notes_on_the_results": {"notes": ["The defect is neutral at every Fermi level, with no level found in the gap. No positive state was found to be stable in the gap. No negative state was found to be stable in the gap.", "Counting from the valence-band top, the study from r²SCAN's energies, in the same gap, has no level in the gap.", "At a charge of 0, it has 4 Al at 2.38 Å, where As had 4 Al at 2.44 Å.", "Another form of this crystal is 3 meV per atom lower, so this one may be unstable to a distortion that this supercell can't hold."], "on_the_method": {"known_error": "This sort of defect wasn't checked systematically, but donors' levels deeper than 0.1 eV were 0.3 eV from measured ones on average, and anion vacancies' 0.5 eV."}}, "run_times": {"this_property": ["Our DFT code, r²SCAN single point (4 atoms, 96 k-points): 5 s on 4 vCPUs (AMD EPYC).", "Our DFT code, HSE06 single point (4 atoms, 108 k-points): 10 s on 16 vCPUs (AMD EPYC).", "Our DFT code, r²SCAN single point with band energies (4 atoms, 216 k-points, bands at 4 k-points): 6 s on 4 vCPUs (AMD EPYC).", "Our DFT code, r²SCAN DFPT Γ-point phonons, permittivity and Born charges with their ground state (4 atoms, 245 k-points, 700-point k-mesh for the density and further k-points of its own for the field's response): 57 s on 4 vCPUs (AMD EPYC).", "pydefect, finite-size charge corrections, 13 runs: 2 to 3 s each on 4 vCPUs, summing to 32 s.", "Its runs, timed or not, include those on the perfect crystal, and the semilocal search for the defect's structures."]}}